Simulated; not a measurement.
{"formula": "Mg2CdBr6", "space_group": "P-31m", "property": "band gap", "method": {"name": "HSE06, without phonons or spin–orbit coupling, but for the values that name the coupling", "program": "dft"}, "structure": {"cell": {"a": 6.722, "c": 6.279}, "sites": [["Mg", "2c", "1/3", "2/3", 0], ["Cd", "1a", 0, 0, 0], ["Br", "6k", 0.3442, 0, 0.2426]], "relaxed_in": "r²SCAN+rVV10", "starting_structure": "a calculated one from the Alexandria database"}, "values": {"band_gap_eV": 4.66, "gap_type": "indirect", "valence_top_at": "M", "conduction_bottom_at": "Γ", "least_direct_gap_eV": 4.73, "least_direct_gap_at": "Γ", "band_gap_with_spin_orbit_eV": 4.61}, "ground_state": {"method": "r²SCAN+rVV10", "program": "dft", "energy_above_hull_meV_per_atom": 5, "band_gap_eV": 4.05, "magnetic_order": "none"}, "notes_on_the_results": {"notes": ["The gap with spin–orbit coupling is HSE06's, less the 0.05 eV that the coupling takes from the gap in r²SCAN on this structure.", "In r²SCAN the coupling makes the gap direct."], "on_the_method": {"known_error": "In our tests on ten ionic halides to which it gave 4 to 6 eV, HSE06 was 1.1 to 2.6 eV narrower than the measured band gap."}}, "run_times": {"this_property": ["HSE06 single point with band energies (9 atoms, 3×3×3 k-mesh, bands at 6 k-points): 13 s on 16 vCPUs (AMD EPYC).", "r²SCAN single point, 2 runs (9 atoms): 7 s (4×4×4 k-mesh) and 11 s (192 k-points) on 4 vCPUs (AMD EPYC).", "r²SCAN single point with band energies, 2 runs (9 atoms, 4×4×4 k-mesh): 7 s (bands at 22 k-points) and 11 s (bands at 48 k-points) on 4 vCPUs (AMD EPYC).", "r²SCAN+SOC single point with band energies (9 atoms, 4×4×4 k-mesh, with a search for the band edges over many further k-points): 8 s on 16 vCPUs (AMD EPYC).", "Together these used 8.0 vCPU-minutes.", "Of these, the runs added for a study of the band edges with spin–orbit coupling (methods run: r²SCAN, r²SCAN+SOC) used 4.5 vCPU-minutes.", "A calculation may also rest on runs that weren't added for it."]}}